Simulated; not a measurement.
{"material": "amorphous SiO₂/largely crystalline HfO₂ with an oxide layer of Hg", "family": "dipole layers between amorphous silica and largely crystalline hafnia", "design": {"dopant": "Hg", "codopant": null, "share": 50}, "added_cations_1e14_per_cm2": {"Hg": 7.26}, "method": "Learned potentials made this structure. NEP89 quenched the two films, and PET-MAD relaxed them, and then, with every mass set to 25 u, melted the middle of the stack at 5000 K, held it at 3200 K for 4.5 ps, cooled it to 1400 K in 9 ps and then to 100 K, and relaxed it. r²SCAN at 500 eV (PAW, Γ point, dipole correction) then relaxed it for up to 12 steps, towards 0.12 eV/Å. Atoms tagged 0 stayed where the potentials put them, and those tagged 2 moved as one body. The undoped stacks' and crystalline oxides' values were calculated beforehand in the DFT code, with the same PAW files. A threshold shift is the vacuum step of a blank, which is the same stack with a layer of HfO₂, less this stack's.", "check_against_measurements": "This method missed its check: for six elements, differences between mean shifts were 0.32 V off, where 0.25 was allowed and predicting no change gives 0.44. That supports a large change's direction, and not its size. The other quantities are unchecked. No measured shift was compared for Hg.", "limits": "There is no silicon channel, gate metal or fixed charge, and the layer was put at the interface by hand. The potentials have no explicit long-range electrostatics. PET-MAD's energies favour large dipoles more than r²SCAN's do, so it probably exaggerates differences between layers. The slab's free faces can set its gap. The melt's height is fixed by an assumed volume for each oxide, which the added thickness mostly repeats.", "note": "This is one small glass. Its step scatters from glass to glass by 0.6 to 1.2 V, depending on the layer, so only the mean of many is a prediction. A state's shares are as the DFT code divides it among the atoms, and another division would give other shares.", "zero_of_the_shifts": "The blank only adds HfO₂ to HfO₂, which should shift nothing, yet its vacuum step lies 0.26 ± 0.05 V from that of the stack with no layer, for an unknown cause. So the zero of these shifts is unsure by about that much, and those from the blank were mostly more negative than the measured ones.", "left_out_of_the_mean_because": "the gap was under 0.2 eV", "r2SCAN": {"vacuum_step_hafnia_less_silica_eV": -1.459, "slab_gap_eV": 0.029, "highest_filled_state_shares": {"O": 0.94, "Si": 0.0, "Hf": 0.04, "Hg": 0.02}, "lowest_empty_state_shares": {"O": 0.94, "Si": 0.0, "Hf": 0.03, "Hg": 0.03}, "threshold_shift_V": 0.229, "largest_force_left_eV_per_angstrom": 0.101, "dopants": {"Hg": {"effective_coordination_number": 2.66, "oxygen_bond_angstrom": 2.208, "share_of_its_oxygens_on_Si": 0.35, "share_of_its_oxygens_on_Hf": 0.65}}, "Si_O_Si_bridges": 45, "oxygens_on_one_Si": 6, "O_O_bonds": 0}, "structure_from_the_learned_potentials": {"cell_angstrom": [10.5, 10.5, 29.0], "elements": "O Si O O Si Si O O O O O Si O Si O Si O O Si O O O O Si Si O Si O Si O Si O O O Si Si O O Si O O O Si O Si O Si Si Si O O O Si Si O O O Si O O O O O O O Si O O O O O O O O O Hf Hf O O O O O O O O Hf O O O O O O O Hf O O O O O O Hf Hf O O O O Hf O Hf Hf O O O Hf Hf O O O O Hf O O O Hf O Hf O O O Hf Hf Hf O Hf O Hf O Hf Hf Hf Hf O O Hf Hg Hg Hg Hg O O Hg O O Hg Hg O Hg O O O", "tags": "1000001100100110001011011011110010101011100100010011000011100010000010102122111222221221122212122111122111111221111212211121222222222211112211111111111111111111", "positions_angstrom": [[8.312, 9.466, 9.613], [5.124, 1.172, 6.206], [5.323, 3.706, 8.544], [8.865, 1.651, 5.909], [7.66, 2.62, 6.428], [10.136, 1.412, 6.879], [7.695, 0.729, 12.342], [3.897, 0.564, 10.209], [8.237, 4.099, 6.176], [4.528, 6.225, 8.55], [7.89, 8.045, 11.747], [8.641, 9.618, 8.036], [7.549, 8.554, 5.185], [3.331, 1.881, 13.093], [3.886, 5.883, 12.059], [0.167, 6.698, 8.57], [8.772, 8.165, 7.334], [3.753, 8.69, 9.011], [2.962, 10.046, 9.387], [9.89, 0.076, 7.758], [8.97, 1.93, 10.261], [4.79, 1.275, 12.544], [0.75, 8.021, 7.774], [10.442, 5.393, 11.014], [1.184, 0.635, 11.234], [2.434, 0.303, 8.07], [7.141, 8.794, 10.551], [9.269, 5.371, 12.128], [2.951, 4.682, 11.508], [3.279, 4.363, 9.945], [5.025, 7.752, 8.595], [9.002, 6.321, 5.366], [6.108, 1.845, 10.281], [10.246, 2.674, 7.908], [9.022, 1.461, 11.825], [6.013, 2.256, 8.741], [10.243, 0.39, 11.919], [3.163, 4.462, 7.147], [10.243, 2.658, 9.552], [7.413, 4.319, 13.792], [5.979, 9.804, 11.085], [3.552, 1.296, 5.826], [1.809, 5.321, 6.845], [2.185, 0.94, 12.449], [9.44, 5.14, 6.394], [1.423, 5.681, 8.398], [2.34, 0.419, 6.46], [8.963, 4.279, 13.317], [8.935, 7.883, 5.726], [7.305, 10.165, 7.312], [1.685, 9.837, 10.379], [9.993, 4.736, 14.477], [4.047, 4.688, 8.539], [1.264, 8.144, 6.225], [5.156, 1.198, 7.844], [0.493, 4.634, 6.124], [6.269, 7.797, 9.608], [5.244, 0.726, 11.08], [1.047, 1.904, 10.191], [9.471, 5.82, 7.872], [0.996, 1.225, 6.054], [10.416, 8.448, 5.321], [1.395, 5.176, 11.682], [2.024, 6.709, 5.978], [6.22, 2.295, 5.716], [6.49, 9.203, 6.263], [7.465, 2.416, 8.032], [5.609, 8.139, 7.119], [10.365, 6.794, 10.153], [2.268, 9.375, 5.938], [10.191, 4.19, 9.983], [5.518, 10.246, 5.529], [4.562, 5.133, 23.765], [8.332, 6.593, 19.221], [7.046, 10.382, 21.998], [8.521, 3.382, 23.385], [5.268, 8.214, 16.349], [2.914, 6.737, 18.558], [5.4, 3.897, 17.778], [1.796, 3.379, 21.999], [4.564, 8.631, 23.762], [7.043, 3.383, 22.002], [9.769, 3.39, 21.797], [4.564, 1.632, 23.762], [7.708, 5.042, 16.734], [5.931, 5.133, 22.292], [4.522, 10.384, 21.805], [0.538, 5.108, 20.051], [4.79, 8.857, 18.131], [1.796, 6.878, 22.001], [2.122, 1.627, 23.812], [9.816, 1.634, 23.751], [4.218, 9.732, 15.625], [0.683, 5.129, 22.284], [4.315, 4.588, 15.499], [7.376, 8.633, 23.813], [2.121, 5.126, 23.814], [8.411, 0.605, 18.77], [0.517, 8.688, 20.136], [3.207, 9.025, 20.004], [4.868, 10.27, 19.644], [0.686, 8.628, 22.282], [4.518, 6.884, 21.807], [6.051, 6.647, 14.952], [5.916, 8.64, 20.265], [6.389, 2.364, 15.696], [6.293, 4.501, 15.505], [0.635, 1.654, 20.092], [1.467, 3.638, 18.834], [0.686, 1.628, 22.281], [7.377, 1.631, 23.812], [3.242, 1.151, 19.851], [7.831, 3.564, 19.322], [4.53, 7.218, 19.586], [3.607, 5.162, 17.318], [2.122, 8.63, 23.813], [7.065, 9.147, 16.182], [7.045, 6.882, 22.003], [1.799, 10.379, 21.996], [6.995, 5.212, 18.651], [5.857, 1.555, 20.189], [1.576, 4.818, 17.288], [9.815, 5.134, 23.758], [1.747, 10.309, 19.601], [9.816, 8.63, 23.753], [8.522, 6.88, 23.386], [4.516, 3.387, 21.807], [9.769, 6.883, 21.797], [7.374, 5.132, 23.816], [3.267, 3.378, 23.391], [8.523, 10.38, 23.383], [5.934, 1.631, 22.291], [9.772, 10.382, 21.797], [3.269, 10.378, 23.389], [3.436, 6.974, 15.958], [3.434, 0.876, 16.493], [1.966, 10.361, 17.565], [4.486, 2.722, 19.182], [3.268, 6.878, 23.391], [5.934, 8.632, 22.29], [9.121, 2.182, 19.661], [2.886, 2.569, 17.65], [5.693, 5.475, 20.167], [10.195, 6.88, 19.616], [8.681, 8.303, 16.935], [6.971, 7.329, 13.332], [6.964, 1.445, 14.034], [9.916, 3.923, 16.312], [3.169, 3.364, 12.445], [4.93, 1.006, 17.853], [1.878, 8.125, 17.005], [3.272, 4.321, 19.397], [10.363, 7.476, 17.651], [0.579, 7.394, 14.286], [7.261, 1.316, 17.277], [10.149, 2.887, 18.073], [3.529, 6.355, 13.995], [9.329, 2.779, 12.754], [5.424, 6.467, 17.749], [3.273, 1.789, 14.688]]}, "structure_after_r2SCAN": {"cell_angstrom": [10.5, 10.5, 29.0], "elements": "O Si O O Si Si O O O O O Si O Si O Si O O Si O O O O Si Si O Si O Si O Si O O O Si Si O O Si O O O Si O Si O Si Si Si O O O Si Si O O O Si O O O O O O O Si O O O O O O O O O Hf Hf O O O O O O O O Hf O O O O O O O Hf O O O O O O Hf Hf O O O O Hf O Hf Hf O O O Hf Hf O O O O Hf O O O Hf O Hf O O O Hf Hf Hf O Hf O Hf O Hf Hf Hf Hf O O Hf Hg Hg Hg Hg O O Hg O O Hg Hg O Hg O O O", "tags": "1000001100100110001011011011110010101011100100010011000011100010000010102122111222221221122212122111122111111221111212211121222222222211112211111111111111111111", "positions_angstrom": [[8.314, 9.505, 9.612], [5.124, 1.172, 6.206], [5.323, 3.706, 8.544], [8.865, 1.651, 5.909], [7.66, 2.62, 6.428], [10.136, 1.412, 6.879], [7.77, 0.783, 12.377], [3.942, 0.553, 10.211], [8.237, 4.099, 6.176], [4.528, 6.225, 8.55], [7.989, 8.033, 11.661], [8.641, 9.618, 8.036], [7.549, 8.554, 5.185], [3.402, 1.963, 13.072], [4.0, 5.93, 12.033], [0.167, 6.698, 8.57], [8.772, 8.165, 7.334], [3.753, 8.69, 9.011], [2.984, 10.054, 9.383], [9.89, 0.076, 7.758], [9.024, 1.954, 10.275], [4.84, 1.327, 12.537], [0.75, 8.021, 7.774], [10.525, 5.432, 11.013], [1.246, 0.668, 11.248], [2.434, 0.303, 8.07], [7.16, 8.812, 10.536], [9.395, 5.404, 12.174], [3.018, 4.752, 11.504], [3.295, 4.38, 9.953], [5.025, 7.752, 8.595], [9.002, 6.321, 5.366], [6.146, 1.835, 10.277], [10.246, 2.674, 7.908], [9.104, 1.483, 11.832], [6.013, 2.256, 8.741], [10.31, 0.401, 11.934], [3.163, 4.462, 7.147], [10.293, 2.676, 9.552], [7.692, 4.363, 13.916], [6.036, 9.815, 11.163], [3.552, 1.296, 5.826], [1.809, 5.321, 6.845], [2.236, 1.017, 12.474], [9.44, 5.14, 6.394], [1.423, 5.681, 8.398], [2.34, 0.419, 6.46], [9.205, 4.281, 13.346], [8.935, 7.883, 5.726], [7.305, 10.165, 7.312], [1.739, 9.857, 10.417], [10.34, 4.672, 14.432], [4.047, 4.688, 8.539], [1.264, 8.144, 6.225], [5.156, 1.198, 7.844], [0.493, 4.634, 6.124], [6.261, 7.826, 9.619], [5.282, 0.728, 11.083], [1.099, 1.919, 10.19], [9.471, 5.82, 7.872], [0.996, 1.225, 6.054], [10.416, 8.448, 5.321], [1.483, 5.281, 11.687], [2.024, 6.709, 5.978], [6.22, 2.295, 5.716], [6.49, 9.203, 6.263], [7.465, 2.416, 8.032], [5.609, 8.139, 7.119], [10.386, 6.819, 10.152], [2.268, 9.375, 5.938], [10.273, 4.204, 10.014], [5.518, 10.246, 5.529], [5.053, 5.503, 23.753], [8.859, 6.898, 19.198], [7.537, 10.752, 21.986], [9.012, 3.752, 23.373], [5.707, 8.466, 16.318], [3.319, 7.111, 18.563], [5.838, 4.227, 17.731], [2.287, 3.749, 21.987], [5.055, 9.001, 23.75], [7.534, 3.753, 21.99], [10.26, 3.761, 21.785], [5.055, 2.002, 23.75], [8.136, 5.255, 16.723], [6.422, 5.503, 22.28], [5.013, 10.754, 21.793], [1.064, 5.494, 20.066], [5.26, 9.166, 18.103], [2.288, 7.249, 21.989], [2.613, 1.997, 23.8], [10.307, 2.004, 23.739], [4.713, 10.061, 15.626], [1.174, 5.5, 22.272], [4.622, 4.832, 15.53], [7.867, 9.003, 23.801], [2.612, 5.497, 23.802], [8.922, 0.972, 18.608], [1.001, 9.07, 20.122], [3.683, 9.397, 19.984], [5.329, 10.602, 19.615], [1.177, 8.998, 22.27], [5.009, 7.254, 21.795], [6.42, 6.802, 15.041], [6.379, 8.974, 20.243], [6.475, 2.486, 15.709], [6.633, 4.686, 15.598], [1.108, 2.022, 20.075], [1.945, 3.898, 19.096], [1.178, 1.998, 22.269], [7.868, 2.001, 23.8], [3.702, 1.557, 19.87], [8.228, 3.859, 19.307], [5.019, 7.544, 19.613], [4.043, 5.497, 17.351], [2.613, 9.0, 23.801], [7.501, 9.346, 16.078], [7.536, 7.252, 21.991], [2.29, 10.75, 21.984], [7.511, 5.563, 18.627], [6.364, 1.881, 20.177], [2.078, 4.976, 17.376], [10.306, 5.504, 23.746], [2.199, 10.658, 19.588], [10.308, 9.001, 23.741], [9.013, 7.25, 23.374], [5.008, 3.758, 21.795], [10.26, 7.253, 21.785], [7.866, 5.502, 23.803], [3.758, 3.748, 23.379], [9.014, 10.751, 23.371], [6.425, 2.002, 22.279], [10.263, 10.753, 21.785], [3.76, 10.748, 23.376], [3.864, 7.273, 15.91], [3.881, 1.144, 16.454], [2.45, 10.672, 17.568], [5.027, 3.097, 19.228], [3.759, 7.248, 23.379], [6.426, 9.003, 22.278], [9.527, 2.498, 19.643], [3.347, 2.88, 17.771], [6.183, 5.799, 20.147], [10.699, 7.255, 19.62], [9.15, 8.581, 16.837], [7.215, 7.408, 13.331], [7.045, 1.546, 14.04], [10.372, 4.048, 16.312], [3.227, 3.445, 12.452], [5.339, 1.349, 17.896], [2.267, 8.419, 16.823], [3.777, 4.71, 19.408], [10.839, 7.877, 17.66], [0.797, 7.439, 14.323], [7.674, 1.604, 17.165], [10.633, 3.324, 18.184], [3.836, 6.464, 13.968], [9.476, 2.787, 12.755], [5.871, 6.781, 17.771], [3.399, 1.942, 14.682]]}, "run_times": ["melt and quench of 2 cells with the learned potential PET-MAD, 64 runs (160 atoms): 2,447 to 7,797 s each on 4 vCPUs (AMD EPYC, Intel Xeon).", "r²SCAN relaxation, 121 runs (160 atoms): 114 to 1,939 s each on 16 vCPUs (AMD EPYC, Intel Xeon).", "HSE06 single point, 3 runs (160 atoms): 553 to 1,151 s each on 16 vCPUs (AMD EPYC, Intel Xeon)."]}